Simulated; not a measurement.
{"formula": "NdAuAl", "space_group": "Pnma", "property": "plasma frequency and Fermi velocity", "method": {"name": "r²SCAN", "program": "Our DFT code and BoltzTraP2 26.3.1", "known_error": "In our tests on 28 metals, its plasma frequencies missed the measured ones by 13% in the median and were mostly too high, most of all in the magnets Fe and FeSn, at 1.7 and 2.6 times the measured."}, "notes": ["BoltzTraP2 interpolated the bands from 899 irreducible k-points. The sums over the Fermi surface are at 300 K, without spin–orbit coupling. The plasma frequency is Drude's, unscreened. All electrons are taken to have one mean free path λ, which isn't calculated. Correlations that make electrons heavier are left out.", "The remaining notes are on the crystal's structure and ground state.", "Nd is calculated as trivalent, with its 4f electrons held in the core, so their moment and levels are left out. Its PAW file is pslibrary's, regenerated with an added f projector that was set by agreement with VASP.", "The ground state's values with spin–orbit coupling are our DFT code's without it, plus the changes that VASP finds in r²SCAN, since our DFT code can't add it with our PAW files that hold 4f electrons in the core."], "caution": "The crystal's structure or ground state is in some doubt; see the notes after the results.", "structure": {"cell": {"a": 7.501, "b": 4.561, "c": 7.789}, "sites": [["Nd", "4c", 0.0095, 0.25, 0.195], ["Au", "4c", 0.2975, 0.25, 0.9078], ["Al", "4c", 0.1728, 0.25, 0.5807]], "relaxed_in": "r²SCAN", "starting_structure": "a calculated one from the Materials Project"}, "values": {"plasma_frequency_eV": 3.12, "rms_fermi_velocity_1e5_m_per_s": 3.35, "resistivity_times_mean_free_path_1e-16_ohm_m2": 18.4, "lowest_plasma_frequency_eV": 2.69, "highest_plasma_frequency_eV": 3.78, "resistivity_times_mean_free_path_along_best_axis_1e-16_ohm_m2": 12.5, "resistivity_times_mean_free_path_along_worst_axis_1e-16_ohm_m2": 25.0}, "ground_state": {"method": "r²SCAN", "program": "our DFT code", "energy_above_hull_meV_per_atom": 0, "magnetic_order_without_4f_moments": "none"}, "notes_on_the_results": {"notes": ["The plasma frequency is 3.78 eV along b, 2.77 along a and 2.69 along c, with a root mean square of 3.12. On their own k-mesh, these sums have 0.74 states per eV and atom at the Fermi level.", "The resistivity times λ is 12.5 × 10⁻¹⁶ Ω m² along b, 23.3 along a and 25.0 along c, with a harmonic mean of 18.4.", "The remaining notes are on the crystal's structure and ground state.", "Learned potentials relaxed some other structures of this formula and put them higher, and DFT didn't calculate them, so one may still be lower."]}, "run_times": {"this_property": ["Our DFT code, r²SCAN single point with band energies, 7 runs (12 atoms, 168 k-points): from 10 s (bands at 63 k-points) to 33 s (bands at 320 k-points) on 16 vCPUs (AMD EPYC), summing to 2.3 min.", "BoltzTraP2, band interpolation and Boltzmann transport, 4 runs (12 atoms, 6 bands): from 3 s (63 irreducible k-points) to 7 s (899 irreducible k-points) on 4 vCPUs (AMD EPYC), summing to 17 s.", "Together these used 38 vCPU-minutes."]}}